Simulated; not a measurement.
{"formula": "Bi2MnTeO8", "space_group": "C2/m", "property": "Bader charges", "method": {"name": "r²SCAN+U (U = 1.7 eV on Mn), with Bader's analysis of the density", "program": "our DFT code", "known_error": "In our tests on over 100 crystals, our DFT code's and VASP's mean charges of an element differed by 0.01 e in the median, and by about 0.3 e at most, in perchlorates, where our DFT code's match a calculation with all the electrons."}, "notes": ["Sites are numbered by element in the order of the structure's list, and are given only where an element's atoms differ by 0.05 e or more.", "A Bader charge is not an oxidation state: in a salt it's usually smaller, and in an alloy it also counts how the atoms share the space.", "Our own script averages the atoms' charges, and gives any maximum of the density on a bond between two like atoms of a non-metal or metalloid to those atoms.", "Electrons between the atoms, as in an electride, count as an atom's unless the density has a maximum there.", "The values leave out spin–orbit coupling.", "The remaining notes are on the crystal's structure and ground state.", "r²SCAN+U can choose the wrong magnetic order, or give one to a crystal that really has none.", "With a U, an order of the d orbitals can distort a crystal far more than it really does."], "caution": "The crystal's structure or ground state is in some doubt; see the notes after the results.", "structure": {"cell": {"a": 7.145, "b": 6.792, "c": 6.772, "beta": 95.6}, "sites": [["Bi", "4i", 0.4869, 0, 0.2445], ["Mn", "2a", 0, 0, 0], ["Te", "2c", 0, 0, 0.5], ["O", "4g", 0, 0.2771, 0], ["O", "4h", 0, 0.2845, 0.5], ["O", "4i", 0.1508, 0, 0.2702], ["O", "4i", 0.202, 0, 0.7088]], "relaxed_in": "r²SCAN+U (U = 1.7 eV on Mn)", "starting_structure": "a calculated one from the Alexandria database"}, "values": {"mean_charges_e": {"Bi": 2.17, "Mn": 1.82, "Te": 3.4, "O": -1.2}, "charges_of_unlike_sites_e": {"O1": -1.15, "O2": -1.21, "O3": -1.2, "O4": -1.22}, "mean_basin_volumes_Å3": {"Bi": 16.3, "Mn": 9.8, "Te": 8.9, "O": 14.0}}, "ground_state": {"method": "r²SCAN+U", "program": "our DFT code", "energy_above_hull_meV_per_atom": 151, "magnetic_order": "antiferromagnetic"}, "notes_on_the_results": {"notes": ["The remaining notes are on the crystal's structure and ground state.", "The crystal comes out as a metal with its U, which suits insulators: a U favours moments, and an order of charges or orbitals that would open a gap can be missed.", "r²SCAN+U can leave a compound of trivalent Mn without a gap, and in another magnetic order, where the real one is an insulating antiferromagnet.", "The search for its ground state included starts in which octahedra of Mn had been given a Jahn–Teller distortion, and the lowest state came from those. Other distortions weren't searched for, so the crystal may be unstable against one.", "Its competing phases had fewer starts in their searches, so one with Mn may have a lower state too, which would raise the energy above the hull."]}, "run_times": {"this_property": ["Our DFT code, r²SCAN+U single point with Bader charges (24 atoms, 288 k-points, spin-polarised): 3.2 min on 16 vCPUs (Intel Xeon)."]}}